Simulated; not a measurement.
{"material": "amorphous Al₄₁Mg₂₇Hf₁₈Si₁₄ oxide", "nominal_atomic_percent": {"Al": 16.24, "Hf": 7.13, "Mg": 10.69, "O": 60.4, "Si": 5.54}, "how_its_cells_were_made": "The learned potential PET-MAD-S 1.6 cooled 6 melts of about 98 atoms (starting temperature 3200 to 3600 K) at 70 to 80 K/ps, with its pressure corrected to DFT's, to 45% of their starting temperature, and then to 300 K in a few ps. VASP, in r²SCAN+rVV10 without spin, then relaxed each glass's atoms and volume at 0 K. Springs kept the hot anions from pairing. So fast a quench leaves more disorder than a real glass has, and the composition may really crystallise or unmix.", "cell": "Number 4 of 6. One cell's values scatter about the glass's.", "atoms_in_the_cell": {"Al": 16, "Hf": 7, "Mg": 10, "O": 58, "Si": 5}, "structure": {"method": "A learned potential's quench, last relaxed in r²SCAN+rVV10 by our DFT code.", "cubic_cell_side_angstrom": 10.388, "positions_angstrom": {"Al": [[9.4, 8.02, 9.29], [6.15, 3.48, 5.85], [4.27, 5.44, 7.51], [7.32, 0.6, 2.9], [6.96, 8.74, 0.11], [0.64, 3.28, 5.03], [1.64, 6.8, 9.09], [7.75, 8.17, 3.31], [10.12, 7.78, 2.17], [8.46, 4.62, 5.46], [2.31, 3.35, 0.57], [10.1, 4.28, 9.83], [3.64, 7.65, 6.38], [3.08, 3.95, 5.54], [10.19, 0.35, 3.62], [9.13, 7.26, 6.27]], "Hf": [[8.51, 10.02, 6.24], [4.31, 8.01, 9.37], [9.8, 10.31, 0.74], [4.81, 5.57, 0.67], [2.13, 2.38, 7.85], [7.17, 2.98, 1.0], [5.37, 5.69, 3.86]], "Mg": [[7.83, 5.83, 1.02], [4.85, 10.34, 7.86], [4.72, 2.16, 3.62], [2.37, 0.4, 5.37], [4.41, 0.7, 0.02], [10.05, 3.43, 2.54], [7.1, 5.57, 8.46], [5.19, 3.19, 9.07], [1.97, 5.57, 2.94], [5.14, 8.81, 2.45]], "O": [[3.13, 1.04, 3.6], [6.24, 4.87, 2.1], [4.4, 6.14, 5.8], [1.64, 0.39, 7.36], [0.59, 9.69, 4.86], [3.8, 4.03, 10.33], [1.32, 4.19, 1.71], [4.16, 0.1, 6.01], [9.11, 1.06, 7.46], [8.4, 5.79, 6.78], [5.67, 4.2, 7.4], [7.06, 9.38, 1.9], [3.06, 9.64, 9.22], [2.71, 8.35, 5.11], [1.07, 0.17, 2.15], [6.61, 10.22, 6.6], [8.93, 8.45, 7.53], [2.94, 1.78, 1.06], [7.94, 3.15, 6.37], [6.56, 4.57, 10.14], [1.81, 4.61, 4.62], [3.07, 4.16, 7.31], [10.33, 8.23, 0.53], [1.07, 7.41, 3.25], [4.77, 8.41, 7.43], [6.06, 1.91, 10.24], [9.04, 4.17, 0.94], [6.87, 4.73, 4.79], [1.21, 3.27, 9.53], [4.55, 3.82, 4.65], [2.92, 6.82, 10.35], [0.31, 2.01, 3.86], [3.86, 5.82, 2.51], [8.88, 3.43, 8.83], [2.25, 2.38, 5.78], [3.89, 1.72, 8.54], [9.66, 4.29, 4.32], [8.34, 8.24, 5.01], [0.4, 7.16, 5.78], [8.64, 6.89, 2.43], [5.55, 7.55, 0.71], [7.88, 7.13, 9.82], [9.43, 9.33, 2.7], [5.13, 6.16, 8.89], [5.85, 1.88, 5.29], [5.88, 10.17, 3.9], [0.13, 5.93, 9.33], [2.85, 6.77, 7.76], [3.74, 9.86, 1.59], [5.64, 9.61, 9.64], [0.73, 0.43, 9.75], [0.13, 3.17, 6.8], [8.45, 9.57, 9.89], [0.85, 8.39, 8.62], [6.11, 7.48, 3.57], [8.46, 0.53, 4.35], [8.66, 1.41, 1.67], [6.34, 2.05, 2.57]], "Si": [[9.09, 2.66, 7.43], [5.6, 0.31, 5.4], [1.15, 8.12, 4.76], [1.54, 9.87, 8.71], [2.66, 0.56, 2.14]]}}, "density": {"method": "The volume that VASP's r²SCAN+rVV10 gave after the learned potential's quench.", "known_error": "It was 4% from the measured density (root mean square) in 45 oxide glasses and dense films.", "g_per_cm3": 4.43}, "thermal_conductivity": {"method": "Calculated by the harmonic theory of Allen and Feldman, in r²SCAN+rVV10 without spin, by our plane-wave PAW DFT code. That relaxed the cell's atoms again at its volume, to 0.003 eV/Å, and found its force constants by perturbation theory, at 500 eV and Γ. They were interpolated to 4×4×4 wavevectors, with the long-ranged forces of the Born charges. A mode's diffusivity sums its couplings to the others by the heat flux, and we gave that sum's delta function a Gaussian's standard deviation of 1.4 meV, which is four spacings of the lower half of the modes. The modes have Bose–Einstein statistics, and the structure is frozen at every temperature. Anharmonicity, the long free paths of sound waves, any electrons' heat and a film's interfaces are left out.", "known_error": "It usually reads low, and it failed its check on films. For about 55 bulk oxide glasses at room temperature, it gave a median 0.8 of the measured value, and 0.65 to 1.1 for eight in ten. About a quarter of those were measured as diffusivities, which we multiplied by our own heat capacities. For 19 oxide and nitride films the median was 0.8 too, but that range was 0.5 to 1.6, and it predicted the changes between one laboratory's films no better than assuming none. In–Zn and In–Ga–Zn oxides read 0.45 to 0.75, and no oxide of Hf or Zr could be checked. Other temperatures are nearly unchecked, and the cold values can be much lower still, as Si₃N₄'s was at 100 K.", "at_300_k_w_per_m_k": 0.981, "along_x_y_and_z_at_300_k_w_per_m_k": [0.987, 0.938, 1.02], "by_temperature_w_per_m_k": {"100 K": 0.413, "150 K": 0.624, "200 K": 0.783, "250 K": 0.898, "300 K": 0.981, "400 K": 1.09, "500 K": 1.15, "600 K": 1.18}}, "dielectric_response": {"method": "Perturbation theory in r²SCAN+rVV10 by our DFT code, on a shifted 2×2×2 mesh, with the ions' part from the harmonic modes at Γ. One soft mode can dominate that part in a cell.", "known_error": "These weren't themselves checked against measurements. In 356 oxide cells both constants were a median 2% above those of a method in VASP, whose static constant erred by about 25% against measured oxides. That one was 1.6 to 1.8 times too high for five of nine films with much La or Zr, and only 0.4 to 0.6 of the four highest measured constants, those of Nb₂O₅, SrTa₂O₆, LaLuO₃ and a bismuth borate.", "electronic_dielectric_constant": 3.02, "static_dielectric_constant": 9.81, "mean_born_charges_e": {"Al": 2.76, "Hf": 4.4, "Mg": 2.09, "O": -1.93, "Si": 3.19}}, "run_times": ["r²SCAN+rVV10 relaxation, perturbation theory with a field and Allen–Feldman sums in our DFT code (96 atoms): 441 s on 16 vCPUs (AMD EPYC)."]}